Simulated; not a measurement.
{"formula": "AuSn5P4", "space_group": "I4/mmm", "property": "Mössbauer parameters", "of": {"nucleus": "197Au"}, "method": {"name": "r²SCAN", "program": "dft", "known_error": "Those of linear gold(I) were 11 to 38% too small, and those of square-planar gold(III) up to 1.9 mm/s off, most of all where the measured one is near zero."}, "notes": ["Spin–orbit coupling is left out, which can move the gradients at and beside Au and Sn. In our tests it moved some heavy elements' by next to nothing, and Bi's in Bi₂Se₃ by over half.", "The line was fitted to shifts from −1.47 to +2.45 mm/s, so one outside that range may be further off."], "values": {"sites": {"Au": {"isomer_shift_mm_per_s": null, "quadrupole_splitting_mm_per_s": 0.08, "Vzz_1e21_V_per_m2": 0.76, "asymmetry": 0, "Vzz_axis": "along c (towards a neighbouring Sn)"}}}, "structure": {"cell": {"a": 3.944, "c": 27.982}, "sites": [["Au", "2a", 0, 0, 0], ["Sn", "2b", 0, 0, 0.5], ["Sn", "4e", 0, 0, 0.1024], ["Sn", "4e", 0, 0, 0.3001], ["P", "4e", 0, 0, 0.2001], ["P", "4e", 0, 0, 0.398]], "relaxed_in": "r²SCAN", "starting_structure": "a calculated one from the Alexandria database"}, "ground_state": {"method": "r²SCAN", "program": "dft", "energy_above_hull_meV_per_atom": 62, "magnetic_order": "none"}, "notes_on_the_results": {"notes": ["The parameters are for atoms at rest. Velocities are for the γ ray of 77.3 keV. The splitting has the sign of eQVzz, for the ground level's tabulated quadrupole moment Q of +547 mb (Stone, IAEA, INDC(NDS)-0833, 2021).", "At Au the isomer shift comes out as +5.01 mm/s.", "At Au, a coarser mesh of k-points changes the quadrupole splitting by 0.01 mm/s.", "By Löwdin's projections in the DFT code, Au's d orbitals hold 9.62 electrons, and dxy + dx²−y² − (dxz + dyz)/2 − dz² is −0.04, with z along the axis of Vzz. These counts move charge from anions to cations, so they compare only between sites with like neighbours, and to about 0.03 electron. A positive imbalance makes Vzz more positive, but uneven p orbitals, which aren't counted, often outweigh it.", "The isomer shift is against a source in Pt, from the density at the nucleus by a straight line that is fitted to the measured shifts of 12 sites. It misses those by nearly a fifth of their range, so the shift isn't given as a value."]}, "run_times": {"this_property": ["r²SCAN single point with electric field gradients (10 atoms, 2,048 k-points): 62 s on 4 vCPUs (Intel Xeon).", "r²SCAN single point with electric field gradients on a coarser k-mesh as a check (10 atoms, 1,024 k-points): 2.0 min on 4 vCPUs (Intel Xeon).", "r²SCAN single point (10 atoms, 400 k-points): 20 s on 4 vCPUs (AMD EPYC).", "Together these used 14 vCPU-minutes."]}}